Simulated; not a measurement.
{"formula": "Mn3(AsO4)2", "space_group": "P2_1/c", "property": "surface energy and band edges", "of": {"face": "(0 1 1)", "termination": "half a plane of O, with Mn at 0.24 Å, half a plane of O at 0.77 Å and As at 1.18 Å beneath it as cut"}, "method": {"name": "r²SCAN+U (U = 1.7 eV on Mn) on a slab, with HSE06 for the band edges that are marked so", "program": "dft", "known_error": "Magnets with a gap are untested, and on ten faces of other crystals ionisation energies were on average 0.8 eV too low in r²SCAN and 0.4 eV off in HSE06, and up to 1.7 and 1.1 too low. No slab in those tests had a U."}, "notes": ["The slab was started in the crystal's magnetic order, and no other was tried at the face.", "The moments are sizes, for each element's outermost atoms, however deep those lie. Each is within a sphere whose radius is about 0.4 of its atom's shortest bond, so a change in that bond at the face changes the value by that alone.", "The cut isn't flat, but goes round some atoms.", "The cut breaks 12.9 Mn–O (2.11 to 2.38 Å) bonds per nm², for the two new faces together.", "With a U, the d or f electrons at a face may have several states, and no other was sought.", "The slab is bare and stoichiometric. A learned potential (PET-OMat) chose its cut and starting positions, from which r²SCAN+U relaxed it, with its middle held. A reconstruction may have been missed.", "The remaining notes are on the crystal's structure and ground state.", "In our tests on oxides of divalent Mn or Ni, the gap in r²SCAN with a U was mostly too narrow, by up to 1.8 eV.", "r²SCAN+U can choose the wrong magnetic order, or give one to a crystal that really has none."], "caution": "The crystal's structure or ground state is in some doubt; see the notes after the results.", "values": {"surface_energy_J_per_m2": 0.52, "ionisation_energy_eV": 6.42, "electron_affinity_eV": 4.27, "ionisation_energy_hse06_eV": 7.1, "electron_affinity_hse06_eV": 3.9, "gap_at_face_eV": 2.15, "tensile_surface_stress_averaged_over_directions_N_per_m": 0.3, "outer_atoms_move_out_from_slab_middle_A": {"O": 0.13}, "moment_within_spheres_of_topmost_atoms_μB": {"Mn": 4.0}, "their_moment_within_spheres_in_the_crystal_μB": {"Mn": 4.19}}, "structure": {"cell": {"a": 5.458, "b": 6.85, "c": 10.127, "beta": 115.96}, "sites": [["Mn", "2a", 0, 0, 0], ["Mn", "4e", 0.2745, 0.1477, 0.3773], ["As", "4e", 0.3476, 0.6582, 0.3052], ["O", "4e", 0.1174, 0.6997, 0.1302], ["O", "4e", 0.232, 0.0322, 0.8688], ["O", "4e", 0.3383, 0.1188, 0.1862], ["O", "4e", 0.3782, 0.6528, 0.9187]], "relaxed_in": "r²SCAN+U (U = 1.7 eV on Mn)", "starting_structure": "a measured one from the Crystallography Open Database", "slab": {"atoms": 78, "thickness_A": 16.4, "surface_cell": {"a": 5.46, "b": 11.44, "gamma": 95.1}}}, "ground_state": {"method": "r²SCAN+U", "program": "dft", "energy_above_hull_meV_per_atom": 0, "magnetic_order": "ferrimagnetic", "kind_of_order_is_decided_in_this_method": false}, "notes_on_the_results": {"notes": ["The remaining notes are on the crystal's structure and ground state.", "The magnetic order is undecided, since the lowest states are too close to rank with confidence.", "The gap depends on the order: in r²SCAN+U and on the same k-points, another state, with opposed spins and no net moment, has a gap that is 0.21 eV wider."]}, "run_times": {"this_property": ["The learned potential PET-OMat, first guess at the structure, which DFT may not use (26 atoms): 11 s on 4 vCPUs (AMD EPYC).", "The learned potential PET-OMat, screening and relaxations of candidate slabs, 5 runs: from 9 s (at most 96 atoms) to 7.8 min (at most 96 atoms, 11 faces) on 16 vCPUs (AMD EPYC), summing to 22 min.", "r²SCAN+U relaxation in a fixed cell, 6 runs (spin-polarised, cell with vacuum): from 48 s (52 atoms, 6 k-points, 5 steps) to 4.5 min (78 atoms, 15 k-points, 8 steps) on 16 vCPUs (AMD EPYC), summing to 14 min.", "r²SCAN+U single point, 17 runs (spin-polarised): from 14 s (26 atoms, 48 k-points) to 12 min (78 atoms, 60 k-points, cell with vacuum) on 16 vCPUs (AMD EPYC), summing to 36 min.", "r²SCAN+U single point with band energies, 3 runs (spin-polarised, cell with vacuum): from 2.8 min (78 atoms, 8 k-points, bands at 22 k-points) to 8.2 min (182 atoms, 6 k-points, bands at 10 k-points) on 16 vCPUs (AMD EPYC), summing to 18 min.", "r²SCAN+U single point with band energies (26 atoms, 24 k-points, bands at 1 k-point, spin-polarised): 23 s on 4 vCPUs (AMD EPYC).", "HSE06 single point with band energies (26 atoms, 24 k-points, bands at 2 k-points, spin-polarised): 60 s on 16 vCPUs (AMD EPYC).", "HSE06 single point, 3 runs (spin-polarised, cell with vacuum): from 3.9 min (52 atoms, 6 k-points) to 9.2 min (130 atoms, 2 k-points) on 16 vCPUs (AMD EPYC), summing to 18 min.", "Together these used 29 vCPU-hours.", "These runs were for 4 cuts of its faces together."]}}